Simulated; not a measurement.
{"material": "amorphous SiO₂/largely crystalline HfO₂ with an oxide layer of 75% P and 25% Ga", "family": "dipole layers between amorphous silica and largely crystalline hafnia", "design": {"dopant": "P", "codopant": "Ga", "share": 25}, "added_cations_1e14_per_cm2": {"Ga": 1.81, "P": 5.44}, "method": "Learned potentials made this structure. NEP89 quenched the two films, and PET-MAD relaxed them, and then, with every mass set to 25 u, melted the middle of the stack at 5000 K, held it at 3200 K for 4.5 ps, cooled it to 1400 K in 9 ps and then to 100 K, and relaxed it. r²SCAN at 500 eV (PAW, Γ point, dipole correction) then relaxed it for up to 12 steps, towards 0.12 eV/Å. Atoms tagged 0 stayed where the potentials put them, and those tagged 2 moved as one body. The undoped stacks' and crystalline oxides' values were calculated beforehand in the DFT code, with the same PAW files. A threshold shift is the vacuum step of a blank, which is the same stack with a layer of HfO₂, less this stack's. In trials with P alone, no chain of bonds joined the silica to the hafnia in 3 of 16 cells. The shift of such a cell is that of two separate faces with the oxide between them, and not of a bonded gate stack.", "check_against_measurements": "This method missed its check: for six elements, differences between mean shifts were 0.32 V off, where 0.25 was allowed and predicting no change gives 0.44. That supports a large change's direction, and not its size. The other quantities are unchecked. No measured shift was compared for Ga. No measured shift was compared for P.", "limits": "There is no silicon channel, gate metal or fixed charge, and the layer was put at the interface by hand. The potentials have no explicit long-range electrostatics. PET-MAD's energies favour large dipoles more than r²SCAN's do, so it probably exaggerates differences between layers. The slab's free faces can set its gap. The melt's height is fixed by an assumed volume for each oxide, which the added thickness mostly repeats.", "note": "This is one small glass. Its step scatters from glass to glass by 0.6 to 1.2 V, depending on the layer, so only the mean of many is a prediction. A state's shares are as the DFT code divides it among the atoms, and another division would give other shares.", "zero_of_the_shifts": "The blank only adds HfO₂ to HfO₂, which should shift nothing, yet its vacuum step lies 0.26 ± 0.05 V from that of the stack with no layer, for an unknown cause. So the zero of these shifts is unsure by about that much, and those from the blank were mostly more negative than the measured ones.", "threshold_shift_of_all_cells_V": {"mean": -0.287, "standard_error": 0.1, "cells": 124, "mean_from_the_stack_with_no_layer": -0.021}, "r2SCAN": {"vacuum_step_hafnia_less_silica_eV": -4.081, "slab_gap_eV": 1.602, "highest_filled_state_shares": {"O": 0.95, "Si": 0.05, "Hf": 0.0, "P": 0.0, "Ga": 0.0}, "lowest_empty_state_shares": {"O": 0.39, "Si": 0.0, "Hf": 0.61, "P": 0.0, "Ga": 0.0}, "threshold_shift_V": 2.153, "largest_force_left_eV_per_angstrom": 0.099, "dopants": {"Ga": {"effective_coordination_number": 4.28, "oxygen_bond_angstrom": 1.882, "share_of_its_oxygens_on_Si": 0.14, "share_of_its_oxygens_on_Hf": 0.43}, "P": {"effective_coordination_number": 3.87, "oxygen_bond_angstrom": 1.534, "share_of_its_oxygens_on_Si": 0.19, "share_of_its_oxygens_on_Hf": 0.43}}, "Si_O_Si_bridges": 46, "oxygens_on_one_Si": 5, "O_O_bonds": 0}, "structure_from_the_learned_potentials": {"cell_angstrom": [10.5, 10.5, 30.0], "elements": "O O O O Si O O Si Si Si O O Si O O O O Si Si O O O O O Si Si O Si O O O O O Si Si Si O Si Si Si Si O O O O O O Si O O O O O O O O O O Si Si Si O O Si O O Si O O O Si O O O O O Hf O O Hf O O O O Hf O O O O O O O Hf O Hf O Hf O O Hf O O Hf Hf Hf Hf O Hf Hf O O Hf O O Hf O O O O O O Hf Hf O Hf O O O O O Hf Hf Hf O O Hf O Hf O O Hf O O O P O Ga O O O O O O O O P P O O Ga O O P O P O O O O P", "tags": "10110100000110001001000101100101011111111000110110010101111011101001000121111222212212211111221112221112111221121212212121112112121222221221122211111111111111111111111111", "positions_angstrom": [[3.235, 7.04, 9.929], [8.428, 9.501, 7.486], [0.889, 2.956, 9.803], [1.307, 5.922, 11.001], [6.46, 1.243, 6.01], [10.326, 6.576, 13.055], [7.334, 5.438, 5.727], [0.918, 10.482, 6.524], [5.293, 10.36, 8.255], [8.407, 6.592, 6.185], [3.147, 2.494, 6.093], [8.322, 5.065, 13.942], [7.185, 7.804, 11.246], [2.041, 4.934, 6.063], [6.105, 4.55, 7.977], [6.341, 0.931, 7.602], [5.108, 10.415, 9.826], [0.314, 2.493, 8.337], [7.405, 8.448, 8.182], [1.676, 0.216, 10.149], [0.814, 1.424, 7.247], [8.409, 8.034, 5.355], [5.873, 8.886, 7.793], [4.978, 5.179, 10.162], [0.693, 5.272, 6.931], [5.971, 10.027, 12.863], [3.778, 1.552, 11.163], [3.574, 0.929, 6.138], [9.287, 2.164, 8.73], [5.308, 2.717, 9.689], [3.861, 0.274, 7.614], [4.575, 9.211, 12.818], [2.281, 0.068, 5.626], [0.646, 9.705, 9.37], [1.341, 6.469, 12.547], [0.123, 2.918, 11.288], [8.092, 6.512, 11.714], [1.617, 6.801, 9.641], [8.771, 1.186, 9.947], [9.111, 5.564, 12.616], [3.012, 9.13, 13.197], [7.872, 6.982, 7.677], [10.147, 10.115, 5.576], [5.003, 0.852, 5.34], [7.153, 9.008, 12.374], [0.819, 8.184, 9.912], [0.218, 3.897, 7.596], [5.448, 1.342, 10.611], [2.268, 10.443, 12.699], [9.927, 5.966, 6.16], [1.153, 6.205, 8.159], [5.615, 7.452, 11.079], [7.592, 0.254, 5.35], [1.594, 7.009, 15.705], [3.555, 4.084, 8.104], [7.206, 1.126, 10.117], [4.177, 5.696, 12.374], [5.531, 0.037, 16.926], [2.311, 1.036, 11.468], [6.264, 4.364, 6.345], [4.41, 6.442, 10.896], [9.666, 10.293, 9.689], [9.872, 4.289, 11.877], [4.898, 4.13, 9.017], [9.42, 1.845, 11.294], [6.743, 2.852, 5.895], [3.355, 4.049, 6.478], [1.368, 2.251, 12.101], [0.94, 9.397, 7.728], [4.732, 4.597, 5.79], [8.635, 9.6, 5.877], [7.628, 8.366, 9.796], [4.469, 9.606, 22.845], [3.035, 9.024, 14.824], [8.724, 9.697, 19.34], [5.669, 4.264, 20.701], [9.298, 4.432, 19.032], [7.238, 0.86, 24.604], [1.94, 9.604, 22.638], [0.698, 2.606, 24.227], [7.238, 7.862, 24.616], [8.26, 6.187, 19.157], [7.238, 4.355, 24.61], [4.795, 4.36, 24.653], [4.384, 1.029, 18.313], [4.795, 7.854, 24.656], [4.474, 2.608, 22.84], [8.334, 7.826, 21.026], [8.271, 0.998, 21.04], [8.295, 4.264, 20.846], [2.794, 4.39, 20.884], [3.192, 7.846, 20.94], [5.943, 2.607, 24.233], [9.717, 9.606, 22.847], [4.278, 4.465, 19.094], [3.114, 6.2, 19.015], [6.837, 2.577, 20.459], [4.796, 0.859, 24.656], [7.189, 6.115, 22.655], [5.942, 9.606, 24.236], [0.213, 3.01, 19.56], [5.829, 7.995, 20.526], [9.633, 1.038, 19.419], [0.693, 6.107, 24.229], [1.927, 2.46, 20.544], [2.154, 9.62, 20.513], [0.664, 7.995, 20.733], [3.355, 7.857, 23.124], [5.938, 6.108, 24.236], [0.71, 0.706, 20.559], [8.236, 2.491, 18.87], [8.602, 7.858, 23.138], [3.138, 0.876, 21.066], [7.188, 9.608, 22.651], [6.821, 6.132, 20.53], [4.472, 6.109, 22.836], [10.05, 4.36, 24.658], [5.773, 2.864, 18.492], [1.991, 7.86, 24.602], [5.926, 0.742, 19.942], [9.718, 6.11, 22.843], [1.833, 6.297, 20.545], [7.064, 9.611, 20.534], [3.86, 9.716, 19.237], [3.358, 4.358, 23.121], [6.532, 8.364, 18.073], [4.037, 4.618, 17.004], [1.945, 2.609, 22.638], [9.024, 7.918, 17.425], [1.992, 4.354, 24.596], [4.47, 7.778, 18.832], [3.36, 0.857, 23.122], [8.606, 4.359, 23.136], [10.051, 0.858, 24.656], [9.721, 2.61, 22.844], [0.697, 9.604, 24.228], [0.245, 5.849, 19.339], [8.608, 0.858, 23.133], [1.991, 0.855, 24.592], [5.602, 6.016, 18.897], [9.625, 7.765, 19.422], [1.942, 6.113, 22.643], [10.049, 7.855, 24.66], [7.194, 2.613, 22.649], [3.662, 5.564, 13.837], [2.129, 5.405, 13.565], [7.699, 5.257, 15.587], [10.462, 0.695, 17.55], [8.442, 4.303, 17.064], [7.468, 1.401, 16.148], [6.19, 4.003, 15.835], [1.066, 9.308, 18.71], [1.199, 9.387, 16.276], [6.2, 10.457, 14.477], [7.644, 9.424, 16.123], [1.199, 10.297, 17.507], [2.366, 8.215, 15.97], [4.411, 2.277, 16.212], [2.461, 0.628, 17.582], [7.156, 2.902, 17.2], [4.213, 6.582, 14.73], [5.922, 0.956, 12.178], [7.579, 8.083, 16.989], [3.394, 8.208, 17.114], [4.607, 3.735, 15.908], [3.293, 2.616, 19.069], [7.148, 6.941, 16.075], [2.23, 7.827, 12.616], [4.054, 4.101, 14.452], [6.651, 0.132, 15.91]]}, "structure_after_r2SCAN": {"cell_angstrom": [10.5, 10.5, 30.0], "elements": "O O O O Si O O Si Si Si O O Si O O O O Si Si O O O O O Si Si O Si O O O O O Si Si Si O Si Si Si Si O O O O O O Si O O O O O O O O O O Si Si Si O O Si O O Si O O O Si O O O O O Hf O O Hf O O O O Hf O O O O O O O Hf O Hf O Hf O O Hf O O Hf Hf Hf Hf O Hf Hf O O Hf O O Hf O O O O O O Hf Hf O Hf O O O O O Hf Hf Hf O O Hf O Hf O O Hf O O O P O Ga O O O O O O O O P P O O Ga O O P O P O O O O P", "tags": "10110100000110001001000101100101011111111000110110010101111011101001000121111222212212211111221112221112111221121212212121112112121222221221122211111111111111111111111111", "positions_angstrom": [[3.21, 7.069, 9.867], [8.428, 9.501, 7.486], [0.903, 2.967, 9.79], [1.272, 5.93, 10.935], [6.46, 1.243, 6.01], [10.231, 6.623, 12.961], [7.334, 5.438, 5.727], [0.918, 10.482, 6.524], [5.293, 10.36, 8.255], [8.407, 6.592, 6.185], [3.147, 2.494, 6.093], [8.265, 5.031, 13.813], [7.14, 7.828, 11.199], [2.041, 4.934, 6.063], [6.105, 4.55, 7.977], [6.341, 0.931, 7.602], [5.116, 10.415, 9.831], [0.314, 2.493, 8.337], [7.405, 8.448, 8.182], [1.651, 0.278, 10.082], [0.814, 1.424, 7.247], [8.409, 8.034, 5.355], [5.873, 8.886, 7.793], [4.946, 5.164, 10.181], [0.693, 5.272, 6.931], [5.881, 10.03, 12.763], [3.766, 1.566, 11.134], [3.574, 0.929, 6.138], [9.287, 2.164, 8.73], [5.316, 2.73, 9.687], [3.861, 0.274, 7.614], [4.482, 9.229, 12.652], [2.281, 0.068, 5.626], [0.628, 9.726, 9.347], [1.242, 6.514, 12.449], [0.116, 2.942, 11.25], [8.012, 6.514, 11.643], [1.594, 6.834, 9.596], [8.768, 1.187, 9.94], [9.054, 5.576, 12.498], [2.923, 9.18, 13.026], [7.872, 6.982, 7.677], [10.147, 10.115, 5.576], [5.003, 0.852, 5.34], [7.08, 9.001, 12.366], [0.813, 8.213, 9.916], [0.218, 3.897, 7.596], [5.458, 1.359, 10.58], [2.164, 10.495, 12.607], [9.927, 5.966, 6.16], [1.153, 6.205, 8.159], [5.58, 7.48, 10.999], [7.592, 0.254, 5.35], [1.405, 7.134, 15.595], [3.555, 4.084, 8.104], [7.208, 1.14, 10.133], [4.086, 5.805, 12.321], [5.485, 0.154, 16.862], [2.282, 1.103, 11.39], [6.264, 4.364, 6.345], [4.38, 6.474, 10.815], [9.649, 10.292, 9.695], [9.844, 4.322, 11.791], [4.898, 4.13, 9.017], [9.436, 1.851, 11.282], [6.743, 2.852, 5.895], [3.355, 4.049, 6.478], [1.372, 2.321, 12.08], [0.94, 9.397, 7.728], [4.732, 4.597, 5.79], [8.635, 9.6, 5.877], [7.637, 8.41, 9.792], [4.252, 9.767, 22.607], [2.965, 9.064, 14.658], [8.537, 9.842, 19.096], [5.49, 4.421, 20.493], [9.145, 4.585, 18.791], [7.02, 1.021, 24.367], [1.723, 9.766, 22.401], [0.48, 2.768, 23.989], [7.02, 8.024, 24.378], [8.102, 6.33, 18.948], [7.02, 4.516, 24.373], [4.577, 4.522, 24.415], [4.218, 1.181, 18.086], [4.577, 8.016, 24.418], [4.256, 2.77, 22.602], [8.156, 7.993, 20.802], [8.105, 1.15, 20.808], [8.12, 4.403, 20.615], [2.598, 4.545, 20.668], [3.0, 8.006, 20.75], [5.725, 2.768, 23.996], [9.499, 9.767, 22.61], [4.108, 4.61, 18.876], [2.98, 6.364, 18.807], [6.665, 2.732, 20.227], [4.578, 1.02, 24.418], [6.972, 6.276, 22.418], [5.724, 9.767, 23.999], [0.031, 3.147, 19.334], [5.665, 8.139, 20.277], [9.462, 1.182, 19.161], [0.475, 6.268, 23.992], [1.741, 2.612, 20.3], [1.989, 9.764, 20.25], [0.496, 8.15, 20.496], [3.137, 8.018, 22.887], [5.72, 6.269, 23.999], [0.541, 0.846, 20.29], [8.068, 2.627, 18.639], [8.384, 8.02, 22.9], [2.946, 1.027, 20.837], [6.97, 9.769, 22.414], [6.644, 6.276, 20.286], [4.254, 6.27, 22.599], [9.833, 4.522, 24.42], [5.628, 3.011, 18.3], [1.774, 8.021, 24.365], [5.746, 0.9, 19.763], [9.5, 6.272, 22.606], [1.67, 6.453, 20.3], [6.881, 9.766, 20.29], [3.718, 9.843, 19.028], [3.14, 4.519, 22.884], [6.426, 8.421, 17.817], [3.842, 4.664, 16.82], [1.727, 2.77, 22.401], [8.924, 7.997, 17.199], [1.774, 4.515, 24.358], [4.355, 7.922, 18.548], [3.142, 1.018, 22.884], [8.388, 4.52, 22.899], [9.834, 1.02, 24.418], [9.503, 2.772, 22.606], [0.479, 9.766, 23.991], [0.081, 5.994, 19.131], [8.391, 1.019, 22.896], [1.774, 1.016, 24.355], [5.456, 6.135, 18.645], [9.462, 7.917, 19.195], [1.724, 6.274, 22.405], [9.831, 8.016, 24.422], [6.976, 2.774, 22.412], [3.542, 5.623, 13.743], [2.016, 5.467, 13.498], [7.554, 5.366, 15.374], [10.282, 0.814, 17.308], [8.275, 4.453, 16.877], [7.313, 1.543, 15.912], [6.023, 4.112, 15.675], [0.894, 9.424, 18.456], [1.084, 9.559, 16.015], [5.972, 10.438, 14.409], [7.598, 9.588, 15.977], [1.03, 10.433, 17.264], [2.214, 8.328, 15.775], [4.286, 2.335, 16.074], [2.279, 0.776, 17.418], [7.013, 3.025, 16.987], [4.097, 6.568, 14.714], [5.896, 0.989, 12.163], [7.489, 8.193, 16.736], [3.227, 8.352, 16.936], [4.456, 3.795, 15.734], [3.134, 2.768, 18.87], [7.068, 7.097, 15.768], [2.13, 7.866, 12.52], [3.909, 4.116, 14.294], [6.535, 0.24, 15.764]]}, "run_times": ["melt and quench of 2 cells with the learned potential PET-MAD, 64 runs (170 atoms): 2,056 to 5,456 s each on 4 vCPUs (AMD EPYC, Intel Xeon).", "r²SCAN relaxation, 127 runs (170 atoms): 117 to 1,226 s each on 16 vCPUs (AMD EPYC, Intel Xeon).", "HSE06 single point, 4 runs (170 atoms): 515 to 1,251 s each on 16 vCPUs (AMD EPYC, Intel Xeon)."]}